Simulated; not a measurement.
{"formula": "Na2LiTiF6", "space_group": "P2_1/c", "property": "electric field gradients and quadrupole couplings", "method": {"name": "r²SCAN+U (U = 1.4 eV on Ti)", "program": "dft", "known_error": "In our tests on 74 crystals, none a known magnet or with a U, 83 quadrupole couplings lay typically 10% from the measured ones, but small ones can be far off, and in four salts with nearly degenerate d orbitals Fe's Mössbauer splittings were mostly 1.6 to 3 times too large."}, "notes": ["The gradients are for atoms at rest. Vzz is the tensor's principal value of largest size. A coupling is the size of eQVzz/h, for the isotope's tabulated quadrupole moment Q (Stone, IAEA, INDC(NDS)-0833, 2021). A site's number counts its element's sites in the structure's order.", "The gradients are those of the magnetic state, whose order, uneven filling of the orbitals or slight distortion can give a site a gradient or an asymmetry that the structure's symmetry forbids. Where it makes a site's atoms differ, the largest is given. An NQR line leaves out the hyperfine field of that order, which would split it.", "The remaining notes are on the crystal's structure and ground state.", "In our tests on five chlorides and bromides, the gap in r²SCAN with a U was up to 1.5 eV too narrow. We have tested no fluoride, whose gap may be several eV too narrow.", "r²SCAN+U can choose the wrong magnetic order, or give one to a crystal that really has none.", "A U can give moments to a compound with one d electron that really has none, as it does the metal SrVO₃, and VO₂, whose ions really pair."], "caution": "The crystal's structure or ground state is in some doubt; see the notes after the results.", "structure": {"cell": {"a": 5.347, "b": 5.503, "c": 9.265, "beta": 123.58}, "sites": [["Na", "4e", 0.2263, 0.0604, 0.7434], ["Li", "2a", 0, 0, 0], ["Ti", "2d", 0.5, 0, 0.5], ["F", "4e", 0.1466, 0.2003, 0.4478], ["F", "4e", 0.2533, 0.7121, 0.4409], ["F", "4e", 0.3556, 0.0351, 0.2513]], "relaxed_in": "r²SCAN+U (U = 1.4 eV on Ti)", "starting_structure": "a calculated one from the Open Quantum Materials Database"}, "values": {"sites": {"Na": {"Vzz_1e21_V_per_m2": -0.64, "asymmetry": 0.66, "Vzz_axis": "at 67° to its shortest bond (to F)", "isotope": "23Na", "quadrupole_coupling_size_MHz": 1.62, "highest_NQR_line_MHz": 0.866}, "Li": {"Vzz_1e21_V_per_m2": 0.065, "asymmetry": 0.49, "isotope": "7Li", "quadrupole_coupling_size_MHz": 0.062, "highest_NQR_line_MHz": 0.032}, "Ti": {"Vzz_1e21_V_per_m2": 7.91, "asymmetry": 0.2, "isotope": "49Ti", "quadrupole_coupling_size_MHz": 47.2, "highest_NQR_line_MHz": 10.1}, "F1": {"Vzz_1e21_V_per_m2": 4.33, "asymmetry": 0.46}, "F2": {"Vzz_1e21_V_per_m2": 3.69, "asymmetry": 0.1}, "F3": {"Vzz_1e21_V_per_m2": 4.29, "asymmetry": 0.34}}}, "ground_state": {"method": "r²SCAN+U", "program": "dft", "energy_above_hull_meV_per_atom": 4, "magnetic_order": "ferromagnetic", "kind_of_order_is_decided_in_this_method": false}, "notes_on_the_results": {"notes": ["The remaining notes are on the crystal's structure and ground state.", "The magnetic order is undecided, since the lowest states are too close to rank with confidence.", "The gap depends on the order: in r²SCAN+U and on the same k-points, another state, with opposed spins and no net moment, has a gap that is 0.05 eV wider.", "The electrons with a U may settle in several states, and this is the lowest that a search found in this cell."]}, "run_times": {"this_property": ["r²SCAN+U single point with electric field gradients (20 atoms, 168 k-points, spin-polarised): 37 s on 16 vCPUs (Intel Xeon)."]}}